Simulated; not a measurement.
{"material": "amorphous Si₆₆Ba₃₄ oxide", "nominal_atomic_percent": {"Ba": 12.78, "O": 62.41, "Si": 24.81}, "how_its_cells_were_made": "The learned potential PET-MAD-S 1.6 cooled 6 melts of about 101 atoms (starting temperature 4000 to 4400 K) at 88 to 96 K/ps, with its pressure corrected to DFT's, to 45% of their starting temperature, and then to 300 K in a few ps. VASP, in r²SCAN+rVV10 without spin, then relaxed each glass's atoms and volume at 0 K. Springs kept the hot anions from pairing. So fast a quench leaves more disorder than a real glass has, and the composition may really crystallise or unmix.", "cells": 6, "density": {"method": "The volume that VASP's r²SCAN+rVV10 gave after the learned potential's quench.", "known_error": "It was 4% from the measured density (root mean square) in 45 oxide glasses and dense films.", "g_per_cm3": 3.67}, "thermal_conductivity": {"method": "Calculated by the harmonic theory of Allen and Feldman, in r²SCAN+rVV10 without spin, by our plane-wave PAW DFT code. That relaxed each cell's atoms again at its volume, to 0.003 eV/Å, and found its force constants by perturbation theory, at 500 eV and Γ. They were interpolated to 4×4×4 wavevectors, with the long-ranged forces of the Born charges. A mode's diffusivity sums its couplings to the others by the heat flux, and we gave that sum's delta function a Gaussian's standard deviation of 1.2 to 1.3 meV, which is four spacings of the lower half of the modes. The modes have Bose–Einstein statistics, and the structure is frozen at every temperature. Anharmonicity, the long free paths of sound waves, any electrons' heat and a film's interfaces are left out.", "known_error": "It usually reads low, and it failed its check on films. For about 55 bulk oxide glasses at room temperature, it gave a median 0.8 of the measured value, and 0.65 to 1.1 for eight in ten. About a quarter of those were measured as diffusivities, which we multiplied by our own heat capacities. For 19 oxide and nitride films the median was 0.8 too, but that range was 0.5 to 1.6, and it predicted the changes between one laboratory's films no better than assuming none. In–Zn and In–Ga–Zn oxides read 0.45 to 0.75, and no oxide of Hf or Zr could be checked. Other temperatures are nearly unchecked, and the cold values can be much lower still, as Si₃N₄'s was at 100 K.", "numerical_tests": "In tests on three to fourteen oxide cells each, other k-points, a higher cutoff or HSE06 moved the value at 300 K by under 2%. Twice the atoms moved Al₂O₃'s by 2%, and SiO₂'s by −1 ± 8%. VASP's force constants, with our own sum, agreed within 3% in two cells.", "cautions": ["Some of these results are doubtful; see the notes after them."], "at_300_k_w_per_m_k": 0.538, "its_standard_error_over_the_cells": 0.02, "by_cell_at_300_k_w_per_m_k": {"1": 0.589, "2": 0.529, "3": 0.472, "4": 0.519, "5": 0.522, "6": 0.594}, "thermal_diffusivity_at_300_k_mm2_per_s": 0.304, "by_temperature_w_per_m_k": {"100 K": 0.312, "150 K": 0.398, "200 K": 0.459, "250 K": 0.503, "300 K": 0.538, "400 K": 0.586, "500 K": 0.617, "600 K": 0.638}, "notes_on_the_results": {"cautions": ["In cells 2 and 4, some interpolated modes away from Γ are imaginary, and are left out.", "Cell 4: It had an imaginary mode of 9.1 cm⁻¹ at Γ, and was pushed along that and relaxed again."]}}, "minimum_thermal_conductivity": {"method": "Cahill and Pohl's formula, for comparison, with the speeds of sound from Voigt's averages of VASP's r²SCAN+rVV10 elastic constants. For those a learned potential proposed how the ions follow a strain.", "known_error": "For about 75 oxides and nitrides, the value at 300 K was a median 1.0 times the measured one, and 0.7 to 1.6 for eight in ten. Such cells' Young's moduli average about a fifth under the measured ones, so the speeds are probably a tenth low.", "longitudinal_and_transverse_speeds_km_per_s": [4.46, 2.44], "at_300_k_w_per_m_k": 0.77, "at_high_temperature_w_per_m_k": 0.83}, "thermodynamics": {"method": "Our harmonic sums over the same r²SCAN+rVV10 modes of our DFT code, at constant volume.", "known_error": "They weren't checked against measurements. They leave out anharmonicity, expansion, the glass transition and the configurational entropy.", "heat_capacity_j_per_g_k": {"100 K": 0.22, "150 K": 0.308, "200 K": 0.378, "250 K": 0.435, "300 K": 0.481, "400 K": 0.551, "500 K": 0.597, "600 K": 0.628}, "vibrational_entropy_at_300_k_j_per_k_and_mole_of_atoms": 19.2, "zero_point_energy_mev_per_atom": 87.4}, "vibrations": {"method": "Our sums over the same harmonic r²SCAN+rVV10 modes and Allen–Feldman diffusivities of our DFT code, with the cells pooled. A participation ratio is 1 where all atoms share a mode's energy equally.", "known_error": "They weren't checked against measurements. In four cells of various glasses, VASP's wavenumbers agreed within about 5 cm⁻¹ (root mean square). So small a cell describes the lowest band poorly, and overstates a localised mode's participation ratio.", "columns": ["per cent of the modes", "their mean diffusivity in mm²/s", "per cent of the conductivity at 300 K", "their mean participation ratio at Γ", "per cent of the infrared intensity at Γ, by the Born charges of every cell"], "by_wavenumber_per_cm": {"0 to 100": [13.1, 0.503, 32.2, 0.18, 1.3], "100 to 200": [15.7, 0.34, 25.3, 0.39, 4.2], "200 to 300": [11.5, 0.255, 13.0, 0.39, 2.7], "300 to 400": [11.3, 0.238, 10.5, 0.38, 4.1], "400 to 500": [12.2, 0.263, 10.9, 0.43, 11.8], "500 to 600": [4.6, 0.145, 2.0, 0.33, 2.8], "600 to 700": [4.3, 0.16, 1.6, 0.28, 3.0], "700 to 800": [5.4, 0.139, 1.4, 0.21, 5.3], "800 to 900": [2.1, 0.047, 0.1, 0.09, 3.9], "900 to 1000": [6.6, 0.119, 0.8, 0.15, 27.6], "1000 to 1100": [9.8, 0.194, 1.6, 0.22, 24.8], "1100 to 1200": [3.4, 0.208, 0.5, 0.11, 8.1], "1200 to 1300": [0.1, 0.076, 0.0, 0.03, 0.4]}}, "dielectric_response": {"method": "Perturbation theory in r²SCAN+rVV10 by our DFT code, on a shifted 2×2×2 mesh, with the ions' part from the harmonic modes at Γ. One soft mode can dominate that part in a cell, so these are medians over every cell.", "known_error": "These weren't themselves checked against measurements. In 356 oxide cells both constants were a median 2% above those of a method in VASP, whose static constant erred by about 25% against measured oxides. That one was 1.6 to 1.8 times too high for five of nine films with much La or Zr, and only 0.4 to 0.6 of the four highest measured constants, those of Nb₂O₅, SrTa₂O₆, LaLuO₃ and a bismuth borate.", "electronic_dielectric_constant": 2.61, "static_dielectric_constant": 8.72, "mean_born_charges_e": {"Ba": 2.61, "O": -1.77, "Si": 3.12}}, "run_times": ["r²SCAN+rVV10 relaxation, perturbation theory with a field and Allen–Feldman sums in our DFT code, 6 runs (99 to 101 atoms): 460 to 1,163 s each on 16 vCPUs (AMD EPYC)."]}